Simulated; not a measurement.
{"formula": "SrCeAs2", "space_group": "P6_3/mmc", "property": "spin–orbit splittings at the band edges", "method": {"name": "r²SCAN with spin–orbit coupling", "program": "dft", "known_error": "In our tests on 11 semiconductors with no atom heavier than tellurium, r²SCAN's split-off energies were typically 5% under the measured ones (in Carrier and Wei, arXiv:cond-mat/0403409), while its gaps are usually too narrow, and its spin splittings have had only one test against measurement (Sakano et al., arXiv:1205.3005)."}, "notes": ["The bands, and so the gap, were made self-consistent with spin–orbit coupling, with no atom moved.", "The crystal has an inversion, which with time reversal keeps every level twofold, so no band's spins are split.", "Coordinates of k are in the reciprocal axes of the conventional cell.", "The remaining notes are on the crystal's structure and ground state.", "r²SCAN leaves the 4f electron of trivalent Ce at the Fermi level, which can make an insulator a metal. A partly filled 4f shell has several states in r²SCAN, and a calculation can end in one that is up to 0.1 eV per atom above the lowest."], "caution": "The crystal's structure or ground state is in some doubt; see the notes after the results.", "structure": {"cell": {"a": 4.291, "c": 14.221}, "sites": [["Sr", "2c", "1/3", "2/3", 0.25], ["Ce", "2a", 0, 0, 0], ["As", "4f", "1/3", "2/3", 0.6097]], "relaxed_in": "r²SCAN+rVV10", "starting_structure": "a calculated one, made by putting other elements into a structure from the Materials Project or the Crystallography Open Database and relaxing it with the learned potential PET-OMat"}, "values": {"r²SCAN_gap_without_the_coupling_eV": 0.68, "r²SCAN_gap_with_the_coupling_eV": 0.63, "valence_top_at": "near k = (0.14, 0.13, 0)", "conduction_bottom_at": "Γ", "valence_spin_splitting_meV": 0, "valence_spin_splitting_coefficient_α_eV_Å": 0, "conduction_spin_splitting_meV": 0, "conduction_spin_splitting_coefficient_α_eV_Å": 0}, "ground_state": {"method": "r²SCAN+rVV10", "program": "dft", "energy_above_hull_meV_per_atom": 22, "magnetic_order": "none"}, "notes_on_the_results": {"notes": ["Without the coupling, neither edge is a threefold level that lies clear of the other bands, so no split-off energy is given.", "The remaining notes are on the crystal's structure and ground state.", "The crystal lies 22 meV per atom above another structure of this formula, one from Alexandria in space group R-3m.", "At its size, the gap in r²SCAN+rVV10 is typically 20 to 40% too narrow, by our tests, and can be under half the real one.", "Its Ce comes out tetravalent, with no moment, which is doubtful in a compound without N, O, F or Cl: in our tests Ce was trivalent in all 30 such compounds that had a gap and a measured structure, though most of their formulas ask for that. So the real crystal, if it exists, may have moments on Ce, and then a narrower gap or none, whatever the method's usual error."]}, "run_times": {"this_property": ["r²SCAN single point, 2 runs (8 atoms): 11 s (54 k-points) and 15 s (243 k-points) on 4 vCPUs (Intel Xeon).", "r²SCAN single point with band energies, 2 runs (8 atoms, 147 k-points): 18 s (bands at 27 k-points) and 20 s (bands at 70 k-points) on 4 vCPUs (Intel Xeon).", "r²SCAN+SOC single point with band energies (8 atoms, 98 k-points, with a search for the band edges over many further k-points): 13 s on 16 vCPUs (Intel Xeon).", "Together these used 7.7 vCPU-minutes."]}}